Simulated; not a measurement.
{"material": "amorphous La₀.₈Si₀.₂O₁.₆ on 4H-SiC", "family": "amorphous insulators on GaN and silicon carbide", "design": {"channel": "4H-SiC", "host": "La", "guest": "Si", "share": 0.2, "nitrogen": 0}, "what": "one cell of amorphous La₀.₈Si₀.₂O₁.₆", "formula": "La28O56Si7", "method": "Quenched from the melt with the learned potential PET-MAD, which also gave the vibrations, and relaxed with its cell in r²SCAN (our DFT code). The gap with vibrations is from one snapshot, so its difference from the gap at rest is noisy. A gap is at Γ. It passes over one filled level for every 20 anions, and up to as many empty ones that are spread over fewer than ten atoms. The optical permittivity is from r²SCAN in VASP.", "check_against_measurements": {"summary": "Barriers for holes were compared with 18 photoemission values from three groups, mostly of simple oxides on GaN. A change of insulator within one group's values was 0.63 eV off, against 1.03 eV for predicting no change, but among the metal oxides alone it was hardly better than predicting no change. Barriers for electrons failed the same check (1.6 eV off, no better than no change), and oxynitrides, the interface's own dipole and the other properties are unchecked.", "properties": {"barrier for holes": {"bar": "missed, with an error in a change of 0.63 eV, where 0.5 was allowed and predicting no change gives 1.03", "least_change_taken_as_resolved": "0.65 eV"}}, "failed": {"barrier for electrons": "an error in a change of 1.63 eV, against a bar of 0.50 and 1.60 for predicting no change"}}, "known_limit": "Against 12 measured cases on GaN and SiC, ten of this method's conduction edges were within about 0.8 eV, as often high as low. MgO's was about 3 eV too low, and that of an oxide of Al and Ti 1.5 eV too high. So a change in the barrier for electrons between insulators was no better than predicting none.", "caveats": ["By our own rule, a cell is partly crystallised if its cations' strongest Bragg peak is over half a perfect crystal's. Glassy ones have 0.15 to 0.4 of it, and some lie between.", "The hybrid's gaps of these glasses can miss those of real films by about 2 eV either way. Silica's is 9.9 eV against a measured 8.9 (Afanas'ev and Stesmans, 2000), and MgO's barriers on GaN are 2.3 eV for holes and 0.1 for electrons, against a measured 1.2 and 2.8 (Supardan and colleagues, 2019)."], "quench_ps": 13.8, "partly_crystallised": false, "density_g_cm3": 5.708, "optical_permittivity_zz": 3.832, "gap_ev": {"r2scan": 4.125, "hse06": 5.199, "dielectric_dependent_pbe0": 6.035, "dielectric_dependent_pbe0_with_vibrations": 5.827}, "cations": {"La": {"anions_around": 6.75, "median_bond_angstrom": 2.497}, "Si": {"anions_around": 4.0, "median_bond_angstrom": 1.638}}, "largest_force_left_ev_angstrom": 0.02, "structure_from_learned_potential": {"lattice_angstrom": [[11.298, 0.0, 0.0], [0.0, 11.298, 0.0], [0.0, 0.0, 11.298]], "sites_fractional": [["La", 0.8742, 0.9854, 0.9699], ["O", 0.5471, 0.3902, 0.2306], ["Si", 0.6223, 0.084, 0.1364], ["La", 0.4206, 0.8948, 0.7104], ["O", 0.1195, 0.0688, 0.393], ["La", 0.0703, 0.4118, 0.7629], ["La", 0.473, 0.8545, 0.0258], ["La", 0.9079, 0.1525, 0.6566], ["O", 0.3995, 0.5978, 0.4044], ["La", 0.0721, 0.2981, 0.0663], ["O", 0.2281, 0.0443, 0.6875], ["O", 0.2576, 0.4185, 0.1057], ["La", 0.5723, 0.0917, 0.4704], ["Si", 0.6043, 0.6485, 0.8127], ["O", 0.8332, 0.6483, 0.5683], ["O", 0.2458, 0.4053, 0.4345], ["O", 0.8608, 0.3355, 0.7245], ["La", 0.7623, 0.2865, 0.2791], ["O", 0.6619, 0.2807, 0.4581], ["O", 0.1538, 0.2308, 0.8462], ["La", 0.7396, 0.8665, 0.2668], ["O", 0.8993, 0.1897, 0.0029], ["La", 0.2695, 0.1804, 0.5284], ["O", 0.5504, 0.4982, 0.5741], ["O", 0.6209, 0.2141, 0.8111], ["Si", 0.9743, 0.0529, 0.4006], ["Si", 0.2023, 0.0183, 0.0457], ["O", 0.709, 0.5466, 0.8034], ["La", 0.1585, 0.879, 0.5086], ["La", 0.749, 0.4533, 0.5904], ["O", 0.6151, 0.7544, 0.7108], ["La", 0.773, 0.3283, 0.9334], ["O", 0.3941, 0.6536, 0.106], ["La", 0.5648, 0.7089, 0.446], ["O", 0.9097, 0.8076, 0.8536], ["O", 0.4068, 0.1773, 0.3565], ["Si", 0.975, 0.6562, 0.5408], ["La", 0.5854, 0.5597, 0.1213], ["O", 0.4735, 0.5913, 0.7914], ["La", 0.1242, 0.8096, 0.8111], ["O", 0.5231, 0.8468, 0.2744], ["O", 0.2715, 0.91, 0.1091], ["O", 0.4811, 0.4179, 0.9712], ["O", 0.3746, 0.9718, 0.5061], ["O", 0.2825, 0.4483, 0.7436], ["O", 0.9293, 0.97, 0.2931], ["O", 0.0169, 0.7649, 0.6275], ["O", 0.002, 0.6958, 0.405], ["O", 0.2669, 0.7639, 0.6393], ["O", 0.2274, 0.1444, 0.106], ["La", 0.261, 0.5784, 0.2454], ["La", 0.7993, 0.8465, 0.6527], ["O", 0.8518, 0.4419, 0.4142], ["La", 0.4707, 0.3813, 0.4196], ["O", 0.0655, 0.9738, 0.0492], ["O", 0.6683, 0.0853, 0.2754], ["O", 0.3384, 0.7904, 0.8802], ["O", 0.0263, 0.0374, 0.795], ["O", 0.051, 0.5362, 0.5744], ["O", 0.0777, 0.625, 0.1628], ["O", 0.0749, 0.2573, 0.6032], ["La", 0.3139, 0.5743, 0.9309], ["O", 0.5352, 0.9931, 0.8719], ["O", 0.2255, 0.8052, 0.3358], ["O", 0.7766, 0.4906, 0.0882], ["O", 0.9712, 0.3596, 0.2294], ["O", 0.5888, 0.0273, 0.6598], ["O", 0.907, 0.1793, 0.4159], ["O", 0.9659, 0.428, 0.9363], ["O", 0.6885, 0.9689, 0.0799], ["O", 0.6909, 0.8795, 0.4752], ["La", 0.0423, 0.3582, 0.4244], ["La", 0.0675, 0.8249, 0.2028], ["O", 0.1065, 0.6221, 0.8648], ["O", 0.4388, 0.2547, 0.5961], ["O", 0.7672, 0.0329, 0.7933], ["La", 0.3636, 0.9727, 0.2915], ["La", 0.2842, 0.5674, 0.5791], ["La", 0.4847, 0.3776, 0.7564], ["Si", 0.1592, 0.0949, 0.8048], ["La", 0.4167, 0.2777, 0.1056], ["O", 0.6891, 0.6498, 0.2984], ["O", 0.6146, 0.703, 0.9481], ["O", 0.8738, 0.7636, 0.1285], ["O", 0.9514, 0.9831, 0.5275], ["La", 0.8895, 0.5712, 0.253], ["O", 0.6543, 0.2137, 0.0862], ["O", 0.2356, 0.019, 0.9048], ["Si", 0.6254, 0.0721, 0.7919], ["La", 0.8941, 0.6298, 0.9545], ["O", 0.4808, 0.0622, 0.1248]]}, "structure_after_r2scan": {"lattice_angstrom": [[10.802, -0.005, 0.111], [-0.005, 11.322, -0.637], [0.111, -0.637, 11.887]], "sites_fractional": [["La", 0.8555, 0.9534, 0.9626], ["O", 0.4497, 0.4432, 0.2096], ["Si", 0.6031, 0.09, 0.1645], ["La", 0.4264, 0.8955, 0.7128], ["O", 0.1455, 0.016, 0.4473], ["La", 0.0885, 0.4151, 0.7595], ["La", 0.4591, 0.8669, 0.0186], ["La", 0.8922, 0.1718, 0.7016], ["O", 0.3442, 0.6382, 0.4176], ["La", 0.078, 0.3372, 0.0584], ["O", 0.2293, 0.0177, 0.703], ["O", 0.2596, 0.43, 0.0225], ["La", 0.5928, 0.0869, 0.5088], ["Si", 0.6137, 0.6563, 0.7916], ["O", 0.8249, 0.653, 0.5256], ["O", 0.2886, 0.3708, 0.4841], ["O", 0.7335, 0.3064, 0.6949], ["La", 0.8071, 0.2361, 0.2956], ["O", 0.6581, 0.2767, 0.4471], ["O", 0.1229, 0.2157, 0.8281], ["La", 0.7389, 0.8667, 0.2563], ["O", 0.8764, 0.3349, 0.1446], ["La", 0.2649, 0.1739, 0.5697], ["O", 0.5474, 0.5084, 0.5056], ["O", 0.5491, 0.2003, 0.8794], ["Si", 0.9977, 0.0377, 0.4243], ["Si", 0.1789, 0.0495, 0.0521], ["O", 0.7371, 0.5739, 0.7707], ["La", 0.2037, 0.806, 0.4804], ["La", 0.7456, 0.4539, 0.5643], ["O", 0.6076, 0.7575, 0.6996], ["La", 0.7477, 0.3357, 0.9865], ["O", 0.3756, 0.6742, 0.0808], ["La", 0.5508, 0.7173, 0.4284], ["O", 0.8962, 0.7962, 0.8319], ["O", 0.4069, 0.1461, 0.4106], ["Si", 0.9749, 0.638, 0.532], ["La", 0.5712, 0.5955, 0.1189], ["O", 0.4927, 0.5705, 0.7608], ["La", 0.1199, 0.7994, 0.7855], ["O", 0.5228, 0.8264, 0.2391], ["O", 0.2487, 0.9477, 0.113], ["O", 0.5359, 0.4304, 0.9666], ["O", 0.4153, 0.9027, 0.4996], ["O", 0.301, 0.4169, 0.7406], ["O", 0.9487, 0.9342, 0.3268], ["O", 0.018, 0.7656, 0.6006], ["O", 0.0477, 0.6243, 0.4103], ["O", 0.2799, 0.7423, 0.6485], ["O", 0.2201, 0.1838, 0.0911], ["La", 0.2506, 0.5798, 0.2295], ["La", 0.8022, 0.8497, 0.6275], ["O", 0.8654, 0.4147, 0.3916], ["La", 0.4723, 0.3427, 0.3747], ["O", 0.0311, 0.0253, 0.0675], ["O", 0.6448, 0.0702, 0.294], ["O", 0.3366, 0.8003, 0.8691], ["O", 0.0074, 0.0102, 0.7974], ["O", 0.0097, 0.5229, 0.5972], ["O", 0.0526, 0.6257, 0.1388], ["O", 0.0517, 0.27, 0.6068], ["La", 0.3244, 0.5837, 0.9097], ["O", 0.5602, 0.9708, 0.8736], ["O", 0.2238, 0.7978, 0.2878], ["O", 0.7694, 0.5329, 0.0682], ["O", 0.1149, 0.4174, 0.2472], ["O", 0.6713, 0.0418, 0.6998], ["O", 0.9849, 0.1679, 0.3769], ["O", 0.937, 0.3991, 0.9052], ["O", 0.6799, 0.9846, 0.0908], ["O", 0.6858, 0.8812, 0.4699], ["La", 0.076, 0.3726, 0.4302], ["La", 0.0681, 0.8327, 0.1696], ["O", 0.1079, 0.6191, 0.8558], ["O", 0.4562, 0.1807, 0.6452], ["O", 0.7697, 0.1235, 0.8862], ["La", 0.3665, 0.9667, 0.2988], ["La", 0.3531, 0.5494, 0.5949], ["La", 0.5211, 0.3481, 0.76], ["Si", 0.1429, 0.0748, 0.8096], ["La", 0.4168, 0.2925, 0.0572], ["O", 0.7014, 0.6593, 0.2836], ["O", 0.6028, 0.7089, 0.9264], ["O", 0.8672, 0.8019, 0.0875], ["O", 0.9093, 0.032, 0.5388], ["La", 0.8929, 0.5458, 0.2442], ["O", 0.6366, 0.2265, 0.1435], ["O", 0.2126, 0.0225, 0.9159], ["Si", 0.6328, 0.0846, 0.8339], ["La", 0.8828, 0.6269, 0.9339], ["O", 0.4573, 0.0732, 0.143]]}, "run_times": ["r²SCAN and HSE06 on the channel's crystal in our DFT code (8 atoms): 8 s on 16 vCPUs (Intel Xeon).", "melt, quench and vibrations of the glass with PET-MAD, 6 runs (91 atoms): 763 to 1,144 s each on 4 vCPUs (Intel Xeon).", "r²SCAN relaxation of the glass in our DFT code, 6 runs (91 atoms): 180 to 575 s each on 16 vCPUs (AMD EPYC, Intel Xeon).", "levels of the glass in our DFT code, once with HSE06 and twice with dielectric-dependent PBE0, 6 runs (91 atoms): 192 to 446 s each on 16 vCPUs (AMD EPYC, Intel Xeon).", "melt and quench of the insulator on the channel with PET-MAD, 10 runs (271 atoms): 751 to 9,684 s each on 16 vCPUs (AMD EPYC, Intel Xeon).", "r²SCAN relaxation of the stack in our DFT code, 10 runs (367 atoms): 260 to 487 s each on 16 vCPUs (AMD EPYC)."]}